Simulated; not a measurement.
{"formula": "CaPbF6", "space_group": "Fm-3m", "property": "band gap", "method": {"name": "HSE06, without phonons or spin–orbit coupling, but for the values that name the coupling", "program": "dft", "known_error": "In our tests on ten ionic halides to which it gave 4 to 6 eV, HSE06 was 1.1 to 2.6 eV narrower than the measured band gap."}, "notes": ["The change that spin–orbit coupling makes to the gap is from HSE06 made self-consistent with it."], "structure": {"cell": {"a": 8.622}, "sites": [["Ca", "4a", 0, 0, 0], ["Pb", "4b", 0.5, 0.5, 0.5], ["F", "24e", 0.2603, 0, 0]], "relaxed_in": "r²SCAN", "starting_structure": "a calculated one from the Materials Project"}, "values": {"band_gap_eV": 5.99, "gap_type": "direct", "valence_top_at": "Γ", "conduction_bottom_at": "Γ", "least_direct_gap_eV": 5.99, "band_gap_with_spin_orbit_eV": 6.01, "least_direct_gap_with_spin_orbit_eV": 6.01}, "ground_state": {"method": "r²SCAN", "program": "dft", "energy_above_hull_meV_per_atom": 8, "band_gap_eV": 4.52, "band_gap_with_spin_orbit_eV": 4.54, "magnetic_order": "none"}, "run_times": {"this_property": ["HSE06 single point with band energies (8 atoms, 3×3×3 k-mesh, bands at 4 k-points): 12 s on 16 vCPUs (AMD EPYC).", "HSE06 single point (8 atoms, 3×3×3 k-mesh): 6 s on 16 vCPUs (AMD EPYC).", "HSE06+SOC single point (8 atoms, 3×3×3 k-mesh): 21 s on 16 vCPUs (AMD EPYC).", "Together these used 10 vCPU-minutes."]}}